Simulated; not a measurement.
{"formula": "RuIn3", "space_group": "P4_2/mnm", "property": "relaxed structure and formation energy", "method": {"name": "r²SCAN", "program": "dft", "known_error": "On alloys and other crystals with few anions or none in our tests, it missed measured formation enthalpies by 0.05 eV per atom and volumes by 1.5% on average."}, "notes": ["A learned potential took the relaxation's first steps, and DFT finished it. No distortion of lower symmetry was looked for, except any that an order of spins or orbitals brings, so the crystal may be unstable against one.", "The hull is built from a list of measured and predicted phases of these elements, in the same method. Most of those were relaxed by a learned potential and then loosely by DFT, which in a few left the potential's cell as it was.", "In our tests the cohesive energies of 22 transition metals missed by 0.4 eV per atom on average, and a compound carries its elements' errors in proportion.", "A label such as In1 counts that element's sites, in the structure's order.", "The formation energy is relative to hcp Ru and tetragonal In.", "Our list of phases has no other structure of this formula, so none was compared.", "In an intermetallic compound, boride, carbide or silicide of a transition metal, the gap in r²SCAN can be too wide as well as too narrow."], "caution": "Some of these results are doubtful; see the notes after them.", "values": {"formation_energy_eV_per_atom": -0.243, "energy_above_hull_meV_per_atom": 0, "cohesive_energy_eV_per_atom": 3.62, "band_gap_eV": 0.39, "gap_is_direct": false, "least_direct_gap_eV": 0.77, "density_g_per_cm3": 8.22, "volume_Å3_per_atom": 22.49, "magnetic_order": "none", "dimensions_of_bonding": 3, "is_polar": false, "nearest_neighbours_Å": {"Ru–In": 2.65}, "neighbours": {"Ru": "8 In (2 at 2.65, 2 at 2.69 and 4 at 2.78 Å) and 1 Ru at 3.10 Å", "In1": "2 Ru at 2.65 Å (180° apart) and 8 In (4 at 3.17 and 4 at 3.28 Å)", "In2": "3 Ru (1 at 2.69 and 2 at 2.78 Å) and 6 In at 3.08 to 3.45 Å"}, "lowest_mixture_of_other_formulas": [{"formula": "RuIn6", "space_group": "Cmcm", "share_of_atoms": 0.875, "formation_energy_eV_per_atom": -0.002, "structure_is_by_analogy": true}, {"formula": "Ru", "share_of_atoms": 0.125}], "energy_above_that_mixture_meV_per_atom": -241}, "structure": {"cell": {"a": 7.022, "c": 7.297}, "sites": [["Ru", "4f", 0.156, 0.156, 0], ["In", "4c", 0, 0.5, 0], ["In", "8j", 0.3448, 0.3448, 0.2636]], "relaxed_in": "r²SCAN", "before_relaxation": {"source": "a calculated one from the Materials Project", "space_group": "P4_2/mnm", "cell": {"a": 7.029, "c": 7.314}, "sites": [["Ru", "4f", 0.1559, 0.1559, 0], ["In", "4c", 0, 0.5, 0], ["In", "8j", 0.3447, 0.3447, 0.2635]]}}, "measured": ["The measured Debye temperature is 258 K, from the low-temperature heat capacity, on a single crystal (Bogdanov et al., arXiv:cond-mat/0703563, 2007).", "The measured heat capacity is 25 J/(K·mol of atoms), at 300 K, by calorimetry (Bogdanov et al., arXiv:cond-mat/0703563, 2007).", "A measured gap includes the effects of vibrations and of spin–orbit coupling, which usually narrow it, and an optical one is lower again by the exciton's binding. Where the gap is indirect, a value that isn't said to be direct or indirect may be the lowest direct gap."], "notes_on_the_results": {"notes": ["With a gap as narrow as this crystal's, r²SCAN can put the wrong valley lowest, as it does in Ge.", "The relaxed crystal is itself among the listed phases, one from the Materials Project, and the Materials Project or the COD lists a sample in its space group.", "No moments survive from a start with parallel spins.", "The band gap is indirect, from a point near k = (0.46, 0.42, 0.5) to a point near k = (0, 0, 0.4). The least direct gap lies at a point near k = (0.4, 0.4, 0). Here k is in the reciprocal axes of the conventional cell."]}, "run_times": {"relaxation_and_ground_state": ["r²SCAN single point, 3 runs (16 atoms): from 12 s (108 k-points) to 27 s (36 k-points, spin-polarised) on 4 vCPUs (AMD EPYC), summing to 54 s.", "r²SCAN relaxation (16 atoms, 48 k-points, 7 steps): 53 s on 4 vCPUs (AMD EPYC).", "r²SCAN single point with band energies, 2 runs (16 atoms, 108 k-points): 11 s (bands at 34 k-points) and 19 s (bands at 60 k-points) on 16 vCPUs (AMD EPYC).", "r²SCAN single point with band energies (16 atoms, 108 k-points, bands at 20 k-points): 18 s on 4 vCPUs (AMD EPYC).", "Together these used 16 vCPU-minutes."]}}